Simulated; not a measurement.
{"formula": "Ca3ZnCoO6", "space_group": "C2/c", "property": "electric field gradients and quadrupole couplings", "method": {"name": "r²SCAN+U (U = 2.3 eV on Co)", "program": "dft", "known_error": "In our tests on 74 crystals, none a known magnet or with a U, 83 quadrupole couplings lay typically 10% from the measured ones, but small ones can be far off, and in four salts with nearly degenerate d orbitals Fe's Mössbauer splittings were mostly 1.6 to 3 times too large."}, "notes": ["The gradients are for atoms at rest. Vzz is the tensor's principal value of largest size. A coupling is the size of eQVzz/h, for the isotope's tabulated quadrupole moment Q (Stone, IAEA, INDC(NDS)-0833, 2021). A site's number counts its element's sites in the structure's order.", "The gradients are those of the magnetic state, whose order, uneven filling of the orbitals or slight distortion can give a site a gradient or an asymmetry that the structure's symmetry forbids. Where it makes a site's atoms differ, the largest is given. An NQR line leaves out the hyperfine field of that order, which would split it.", "The remaining notes are on the crystal's structure and ground state.", "The crystal's structure is within 0.1 Å of space group R-3c.", "In our tests on oxides, the gap in r²SCAN with a U missed measured ones by 0.5 eV on average, and was about as often too wide as too narrow.", "r²SCAN+U can choose the wrong magnetic order, or give one to a crystal that really has none.", "With a U, an order of the d orbitals can distort a crystal far more than it really does."], "caution": "The crystal's structure or ground state is in some doubt; see the notes after the results.", "values": {"sites": {"Ca1": {"Vzz_1e21_V_per_m2": -1.93, "asymmetry": 0.59, "isotope": "43Ca", "quadrupole_coupling_size_MHz": 1.9, "highest_NQR_line_MHz": 0.393}, "Ca2": {"Vzz_1e21_V_per_m2": -2.03, "asymmetry": 0.64, "isotope": "43Ca", "quadrupole_coupling_size_MHz": 2.01, "highest_NQR_line_MHz": 0.411}, "Zn": {"Vzz_1e21_V_per_m2": -4.81, "asymmetry": 0.19, "isotope": "67Zn", "quadrupole_coupling_size_MHz": 14.2, "highest_NQR_line_MHz": 4.23}, "Co": {"Vzz_1e21_V_per_m2": -14.5, "asymmetry": 0.56, "Vzz_axis": "at 73° to its shortest bond (to O)", "isotope": "59Co", "quadrupole_coupling_size_MHz": 147, "highest_NQR_line_MHz": 30.4}, "O1": {"Vzz_1e21_V_per_m2": 8.09, "asymmetry": 0.36, "isotope": "17O", "quadrupole_coupling_size_MHz": 5.01, "highest_NQR_line_MHz": 1.47}, "O2": {"Vzz_1e21_V_per_m2": 8.04, "asymmetry": 0.33, "isotope": "17O", "quadrupole_coupling_size_MHz": 4.97, "highest_NQR_line_MHz": 1.46}, "O3": {"Vzz_1e21_V_per_m2": 7.64, "asymmetry": 0.68, "isotope": "17O", "quadrupole_coupling_size_MHz": 4.73, "highest_NQR_line_MHz": 1.32}}}, "structure": {"cell": {"a": 8.734, "b": 9.015, "c": 6.344, "beta": 92.37}, "sites": [["Ca", "4e", 0, 0.1152, 0.25], ["Ca", "8f", 0.1832, 0.4322, 0.3848], ["Zn", "4e", 0, 0.7474, 0.25], ["Co", "4c", 0.25, 0.25, 0], ["O", "8f", 0.0677, 0.3517, 0.0486], ["O", "8f", 0.1301, 0.0852, 0.9197], ["O", "8f", 0.2294, 0.3152, 0.7141]], "relaxed_in": "r²SCAN+U (U = 2.3 eV on Co)", "starting_structure": "a guess, made by putting other elements into another crystal's structure, and relaxing or resizing it with learned potentials"}, "ground_state": {"method": "r²SCAN+U", "program": "dft", "energy_above_hull_meV_per_atom": 3, "magnetic_order": "antiferromagnetic"}, "notes_on_the_results": {"notes": ["By Löwdin's projections, Co's d orbitals hold 7.11 electrons, and dxy + dx²−y² − (dxz + dyz)/2 − dz² is −0.49, with z along the axis of Vzz. These counts move charge from anions to cations, so they compare only between sites with like neighbours, and to about 0.03 electron. A positive imbalance makes Vzz more positive, but uneven p orbitals, which aren't counted, often outweigh it.", "The remaining notes are on the crystal's structure and ground state.", "The crystal's relaxation began in space group R-3c with 22 atoms in the primitive cell, and didn't keep that symmetry.", "The electrons with a U may settle in several states, and this is the lowest that a search found in this cell."]}, "run_times": {"this_property": ["r²SCAN+U single point with electric field gradients (22 atoms, 150 k-points, spin-polarised): 63 s on 16 vCPUs (AMD EPYC).", "r²SCAN+U single point (22 atoms, 150 k-points, spin-polarised): 78 s on 16 vCPUs (AMD EPYC).", "Together these used 38 vCPU-minutes."]}}